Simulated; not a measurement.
{"material": "amorphous Si₄₉Y₃₀B₂₁ oxide", "family": "silicate glasses and oxynitrides", "design": {"base": "Si", "second": "B", "second_percent": 21, "third": "Y", "third_percent": 30, "fourth": null, "fourth_percent": 0, "nitrogen": 0}, "nominal_atomic_percent": {"B": 7.65, "O": 63.57, "Si": 17.85, "Y": 10.93}, "method": "The learned potential PET-MAD-S 1.6 cooled 6 melts of about 99 atoms (starting temperature 3800 to 4400 K) at 100 to 120 K/ps, with its pressure corrected to DFT's, to 45% of their starting temperature, and then to 300 K in a few ps. r²SCAN+rVV10 then relaxed each glass's atoms and volume at 0 K. Springs kept the hot anions from pairing. So fast a quench leaves more disorder than a real glass has, and the composition may really crystallise or unmix. VASP then calculated the cells in r²SCAN+rVV10 at one k-point, without spin. A learned potential proposes how the ions follow a strain or a field, and directions in which it slides are pinned. That can leave one cell's modulus a fifth too high. The moduli are Voigt's averages, an upper bound. Neighbours are counted within 1.32 times the cation's usual distance to its three nearest anions, and their means are over the cations. The mean bond length averages each kind of bond's median. The formation energy is from the elements' crystals and molecules, with no correction. The electrons' responses are plain r²SCAN's. The spectrum is of independent electrons on a finer mesh, with the empty bands raised by HSE06's shift. Tauc's line is fitted where α is 30,000 to 200,000 per cm, and no gap is given where it ends well below the cells' lowest transitions. The index is at 633 nm, from ε∞ in a finite field, with that spectrum's dispersion.", "check_against_measurements": {"summary": "Against measurements on dense films and bulk glasses of oxides and oxynitrides, this method's mean error, and its root-mean-square error in a change, were: density 1% low and 5% (45 cases); Young's modulus 18% low and 21% (29 cases); index 1% high and 3% (34 cases); dielectric constant κ 3% low and 37% (76 cases); Tauc gap 13% low and 23% (31 cases, and 1 with no value). Over amorphous materials of all sorts, they were 1% high and 2% for 50 bond lengths, and 1% high and 13% for 53 coordination numbers. No formation energy or thermal conductivity was compared.", "properties": {"density": {"bar": "met", "least_change_taken_as_resolved": "12%"}, "Young's modulus": {"bar": "missed, with an error in a change of 21% (23% among films), against a bar of 11% and 64% for predicting no change", "least_change_taken_as_resolved": "26%"}, "refractive index": {"bar": "missed, with an error in a change of 4.1% among films, against a bar of 3.5% and 19% for predicting no change", "least_change_taken_as_resolved": "7%"}, "dielectric constant κ": {"bar": "missed, with an error in a change of 37% (45% among films), against a bar of 15% and 90% for predicting no change", "least_change_taken_as_resolved": "57%"}, "Tauc gap": {"bar": "missed, with an error in a change of 23%, against a bar of 9% and 39% for predicting no change", "least_change_taken_as_resolved": "26%"}, "mean bond length": {"bar": "missed, with an error in a change of 2.7% among films, against a bar of 2% and 22% for predicting no change", "least_change_taken_as_resolved": "4%"}, "mean coordination number": {"bar": "missed, with an error in a change of 13% (15% among films), against a bar of 10% and 69% for predicting no change", "least_change_taken_as_resolved": "17%"}}}, "density_g_per_cm3": {"mean": 3.231, "standard_error": 0.034, "cells": 6}, "youngs_modulus_gpa": {"mean": 74.368, "standard_error": 2.572, "cells": 6}, "refractive_index": {"mean": 1.652, "standard_error": 0.005, "cells": 4}, "static_dielectric_constant": {"mean": 7.313, "standard_error": 0.142, "cells": 4}, "tauc_gap_ev": {"mean": 6.641, "standard_error": 0.084, "cells": 4}, "mean_coordination": {"mean": 4.539, "standard_error": 0.056, "cells": 6}, "mean_bond_length_angstrom": {"mean": 1.885, "standard_error": 0.011, "cells": 6}, "formation_energy_ev_per_atom": {"mean": -3.155, "standard_error": 0.009, "cells": 6}, "neighbours": {"B": {"O": {"number": 3.022, "median_distance_angstrom": 1.377}}, "O": {"B": {"number": 0.359, "median_distance_angstrom": 1.377}, "Si": {"number": 1.135, "median_distance_angstrom": 1.628}, "Y": {"number": 1.106, "median_distance_angstrom": 2.314}}, "Si": {"O": {"number": 4.019, "median_distance_angstrom": 1.628}}, "Y": {"O": {"number": 6.446, "median_distance_angstrom": 2.314}}}, "spectrum": {"note": "Near and below the gap it includes the defect states that so fast a quench leaves.", "photon_energy_ev": [5.6, 6.1, 6.6, 7.1, 7.6, 8.1, 8.6, 9.1, 9.6], "epsilon_2": [0.0, 0.005, 0.028, 0.138, 0.419, 0.909, 1.418, 2.032, 2.419]}, "notes_on_the_results": {"remarks": ["HSE06's highest filled and lowest empty levels at Γ, which may be a defect's, lie 5.77, 6.01, 6.26, 6.22 eV apart in the cells. It puts the six levels on each side of the gap 1.19 eV further apart, on average, than r²SCAN does.", "Tauc's line is fitted to the cells' mean r²SCAN spectrum of independent electrons, raised by that much, where α is 30,000 to 200,000 cm⁻¹. α first reaches 10,000 cm⁻¹ at 6.85 eV and 100,000 cm⁻¹ at 7.75 eV.", "The cells' own indices are 1.663, 1.647, 1.641, 1.658, and those cells' mean density is 3.256 g/cm³."]}, "run_times": ["melt and quench on the learned potential PET-MAD-S 1.6 (with VASP's single points, to correct its pressure), 6 runs (96 to 104 atoms): 2,963 to 4,777 s each on 4 vCPUs (AMD EPYC, Intel Xeon).", "r²SCAN+rVV10 relaxation in VASP, 6 runs (96 to 104 atoms): 396 to 766 s each on 16 vCPUs (AMD EPYC).", "r²SCAN response to a field in VASP, 4 runs (96 to 104 atoms): 1,281 to 2,019 s each on 16 vCPUs (AMD EPYC).", "r²SCAN+rVV10 force constants in VASP, 4 runs (96 to 104 atoms): 467 to 802 s each on 16 vCPUs (AMD EPYC).", "r²SCAN+rVV10 elastic constants in VASP, 6 runs (96 to 104 atoms): 717 to 1,275 s each on 16 vCPUs (AMD EPYC).", "HSE06 levels in VASP, 4 runs (96 to 104 atoms): 206 to 394 s each on 16 vCPUs (AMD EPYC, Intel Xeon).", "r²SCAN optical spectrum in VASP, 4 runs (96 to 104 atoms): 670 to 805 s each on 16 vCPUs (AMD EPYC, Intel Xeon).", "r²SCAN response to a field in VASP (again, by damped steps, as the Born charges had missed their sum rule) (99 atoms): 2,436 s on 16 vCPUs (AMD EPYC)."]}